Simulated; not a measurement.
{"formula": "KNpPuBr6", "space_group": "P-31c", "property": "magnetic ground state among collinear orders", "method": {"name": "r²SCAN+U (U = 1 eV on Np and 1 eV on Pu)", "program": "dft", "known_error": "Our tests don't give its error for the magnetic order of a compound of Np or Pu, and it can choose the wrong order, or give one to a crystal that really has none."}, "notes": ["The moments are spins alone, and a site's is that within a sphere whose radius is about 0.4 of its atom's shortest bond.", "The values with spin–orbit coupling rest on a further run, with no atom moved and the spins started along c. All the others leave it out. A small change in an actinide's spin doesn't show that the coupling matters little.", "The moments on neptunium and plutonium are the spins alone, without the orbital moment, which opposes the spin and is usually as large or larger. The real moments on neptunium and plutonium, and their order, may be quite different, or they may vanish. With five 5f electrons plutonium's real moment is about 1 μB at most, and with six it is zero, so a larger spin here doesn't mean a larger real moment.", "With spin–orbit coupling a gap in r²SCAN+U is usually too narrow, so it needn't be nearer the real one than the gap without."], "caution": "Some of these results are doubtful; see the notes after them.", "values": {"magnetic_order": "ferromagnetic", "kind_of_order_is_decided_in_this_method": false, "net_moment_μB_per_formula_unit": 10.0, "magnetisation_T": 0.33, "site_moments_μB": {"Np": 3.85, "Pu": 5.51}, "with_spin_orbit": {"sizes_of_spin_moments_μB": {"Np": 3.73, "Pu": 5.34}, "net_spin_moment_μB_per_formula_unit": 9.74}, "without_it_on_the_same_k_points": {"sizes_of_spin_moments_μB": {"Np": 3.85, "Pu": 5.51}, "net_spin_moment_μB_per_formula_unit": 10.0}, "list_of_orders": [{"order": "parallel spins", "energy_meV_per_magnetic_atom": 0}, {"order": "spins opposed in none of the Np–Pu pairs at 4.42 Å and half at 7.00 Å", "energy_meV_per_magnetic_atom": 0.1}, {"order": "spins opposed in none of the Np–Pu pairs at 4.42 Å and all at 7.00 Å", "energy_meV_per_magnetic_atom": 0.1}, {"order": "spins opposed in 1/3 of the Np–Pu pairs at 4.42 Å and none at 7.00 Å", "energy_meV_per_magnetic_atom": 9.1}, {"order": "spins opposed in all of the Np–Pu pairs at 4.42 Å and none at 7.00 Å", "energy_meV_per_magnetic_atom": 32}, {"order": "Np opposed to Pu (spins opposed in all of the Np–Pu pairs at 4.42 Å and all at 7.00 Å)", "energy_meV_per_magnetic_atom": 32}]}, "structure": {"cell": {"a": 7.65, "c": 14.003}, "sites": [["K", "2b", 0, 0, 0], ["Np", "2c", "1/3", "2/3", 0.25], ["Pu", "2d", "2/3", "1/3", 0.25], ["Br", "12i", 0.0095, 0.3678, 0.1299]], "relaxed_in": "r²SCAN+U (U = 1 eV on Np and 1 eV on Pu)", "starting_structure": "a calculated one from the Alexandria database"}, "ground_state": {"method": "r²SCAN+U", "program": "dft", "energy_above_hull_meV_per_atom": 20}, "notes_on_the_results": {"notes": ["By their coarse meshes of k-points, the list's energies can be several meV off.", "The lowest calculated mixture of competing phases rests on the fitted energy of Np, with which that metal's compounds can be off by 1 eV for each of its atoms. Alloys and other metal-rich compounds of Np are left out in r²SCAN+U, and one of them might lower the mixture.", "The magnetic order is undecided, since the lowest states are too close to rank with confidence. One of them has opposed spins and no net moment, and the values are for another.", "This is the lowest state found from 13 collinear starts. The list's distances and energies, per Np or Pu atom, are from rougher runs with fewer k-points, on the structure relaxed from parallel spins. The list leaves out further states, from +9.1 up.", "The electrons with a U may settle in several states, and this is the lowest that a search found in this cell. A run that starts from free atoms' orbitals, with high parallel spins, ends instead in another insulating state. That lies 69 meV per atom above the lowest state that a search of the orbitals finds, with both on a starting guess that a learned potential had relaxed and DFT hadn't."]}}